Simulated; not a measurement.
{"formula": "Y3CuAg", "space_group": "Cmcm", "property": "magnetic moments under pressure", "method": {"name": "r²SCAN, from cells of slightly less and more volume with the shape and atoms relaxed, at 0 K", "program": "dft", "known_error": "In our tests of r²SCAN on three strongly magnetic metals, the net moment's fall with pressure was within 12% of the measured one in two of them, but three times too small in YFe₂, and in 29 crystals whose d ln m/d ln V was 1 or more, another meta-GGA found no magnetic order in half, and typically differed by a factor of two in the rest."}, "notes": ["The remaining notes are on the crystal's structure and ground state.", "r²SCAN can give a metal moments that are too large, or that the real one lacks, and can choose the wrong order."], "values": {"log_moment_slope_with_log_volume": -0.38, "hydrostatic_bulk_modulus_GPa": 62.0}, "structure": {"cell": {"a": 5.045, "b": 19.359, "c": 5.039}, "sites": [["Y", "4c", 0, 0.0679, 0.25], ["Y", "4c", 0, 0.2502, 0.25], ["Y", "4c", 0, 0.4324, 0.25], ["Cu", "4c", 0, 0.6574, 0.25], ["Ag", "4c", 0, 0.842, 0.25]], "relaxed_in": "r²SCAN", "starting_structure": "a calculated one from the Alexandria database"}, "ground_state": {"method": "r²SCAN", "program": "dft", "energy_above_hull_meV_per_atom": 40, "magnetic_order": "antiferromagnetic"}, "notes_on_the_results": {"notes": ["With 2% less and more volume (steps of 0.02 in ln V), and the shape and atoms relaxed, in the same magnetic order, the pressure changes by +1.29 and −1.19 GPa, which is a bulk modulus of 62.0 GPa. Each 1% of volume changes a by 0.33%, b by 0.34% and c by 0.33%.", "The integral of the spin density's size, which is 0.26 μB per atom, changes by +0.71% when squeezed and by −0.79% when stretched, so d ln m/d ln V is −0.38."]}, "run_times": {"this_property": ["r²SCAN relaxation in a fixed cell, 6 runs (20 atoms, 196 k-points, spin-polarised): from 62 s (1 step) to 2.8 min (2 steps) on 16 vCPUs (Intel Xeon), summing to 13 min."]}}